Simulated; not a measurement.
{"formula": "Zr4CuZn", "space_group": "P4/mcc", "property": "relaxed structure and formation energy", "method": {"name": "r²SCAN", "program": "dft", "known_error": "On alloys and other crystals with few anions or none in our tests, it missed measured formation enthalpies by 0.05 eV per atom and volumes by 1.5% on average. Its competing phases and elements may have used any of our builds. Put on one zero, their energies agreed within 0.13 meV per atom in nine of ten, but about one magnetic run in fifty ended in another state."}, "notes": ["A learned potential took the relaxation's first steps, and DFT finished it. No distortion of lower symmetry was looked for, except any that an order of spins or orbitals brings, so the crystal may be unstable against one.", "The hull is built from a list of measured and predicted phases of these elements, in the same method. Most of those were relaxed by a learned potential and then loosely by DFT, which in a few left the potential's cell as it was.", "In our tests the cohesive energies of 22 transition metals missed by 0.4 eV per atom on average, and a compound carries its elements' errors in proportion.", "The states at the Fermi level are averaged over about 0.1 eV.", "The formation energy is relative to ω-Zr (lower in r²SCAN than its usual form), fcc Cu and hcp Zn."], "caution": "Some of these results are doubtful; see the notes after them.", "values": {"formation_energy_eV_per_atom": -0.151, "energy_above_hull_meV_per_atom": 21, "cohesive_energy_eV_per_atom": 4.84, "band_gap_eV": 0.0, "states_at_fermi_level_per_eV_per_atom": 1.19, "unenhanced_sommerfeld_coefficient_mJ_per_K2_per_mol_of_atoms": 2.81, "density_g_per_cm3": 7.01, "volume_Å3_per_atom": 19.5, "magnetic_order": "none", "dimensions_of_bonding": 3, "is_polar": false, "nearest_neighbours_Å": {"Cu–Cu": 2.46, "Zn–Zn": 2.46, "Zr–Cu": 2.86}, "neighbours": {"Zr": "2 Cu at 2.86 Å, 2 Zn at 2.91 Å and 11 Zr at 3.02 to 3.73 Å", "Cu": "2 Cu at 2.46 Å (180° apart) and 8 Zr at 2.86 Å", "Zn": "2 Zn at 2.46 Å (180° apart) and 8 Zr at 2.91 Å"}, "lowest_mixture_of_other_formulas": [{"formula": "Zr2Cu", "space_group": "I4/mmm", "share_of_atoms": 0.5, "formation_energy_eV_per_atom": -0.128, "structure_is_from": "the Materials Project"}, {"formula": "ZrZn", "space_group": "Pm-3m", "share_of_atoms": 0.333, "formation_energy_eV_per_atom": -0.322, "structure_is_from": "the Materials Project"}, {"formula": "Zr", "share_of_atoms": 0.167}], "energy_above_that_mixture_meV_per_atom": 21}, "structure": {"cell": {"a": 6.896, "c": 4.919}, "sites": [["Zr", "8m", 0.1518, 0.3419, 0], ["Cu", "2a", 0, 0, 0.25], ["Zn", "2c", 0.5, 0.5, 0.25]], "relaxed_in": "r²SCAN", "before_relaxation": {"source": "a calculated one from the Alexandria database", "space_group": "P4/mcc", "cell": {"a": 6.915, "c": 4.964}, "sites": [["Zr", "8m", 0.1509, 0.3421, 0], ["Cu", "2a", 0, 0, 0.25], ["Zn", "2c", 0.5, 0.5, 0.25]]}}, "notes_on_the_results": {"notes": ["Another structure of this formula, one from OQMD in space group P4/mmm, lies 10 meV per atom below the crystal. That structure has a formation energy of −0.160 eV per atom and 19.9 Å³ per atom, and is listed with 6 atoms in its primitive cell. On its own mesh of k-points, that structure's gap is zero in r²SCAN.", "No lower state came from starting with parallel or opposed spins."]}, "run_times": {"relaxation_and_ground_state": ["The learned potential PET-MAD, first guess at the structure, which DFT may not use (12 atoms): 18 s on 4 vCPUs (AMD EPYC).", "r²SCAN single point, 17 runs (12 atoms): from 6 s (144 k-points, light settings) to 27 s (175 k-points, spin-polarised, light settings) on 4 vCPUs (AMD EPYC), summing to 4.5 min.", "r²SCAN single point, 2 runs (24 atoms, 72 k-points, spin-polarised, light settings): 26 to 28 s each on 16 vCPUs (Intel Xeon).", "r²SCAN relaxation (12 atoms, 160 k-points, 6 steps): 11 s on 16 vCPUs (Intel Xeon).", "r²SCAN single point with band energies (12 atoms, 180 k-points, bands at 118 k-points): 16 s on 16 vCPUs (Intel Xeon).", "Together these used 41 vCPU-minutes."]}}